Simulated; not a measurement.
{"formula": "Mn3FeO8", "space_group": "P6_3mc", "property": "orbital make-up of the electronic states", "method": {"name": "r²SCAN+U (U = 1.7 eV on Mn and 2.5 eV on Fe), with Löwdin's projections of the states", "program": "our DFT code", "known_error": "In our tests on eleven compounds of Cr to Ni, VASP's U, which acts on other orbitals than our DFT code's, gave the d states 1 to 9 points more of the valence edge, in one made the lowest empty state another band's, and moved the d states' centre up by up to 0.4 eV and the anion's p down by up to 0.6 in the five where those were compared, while another choice of orbitals often changes a share by 10 to 60% of itself."}, "notes": ["Our DFT code projects the states on free atoms' orbitals, made orthogonal by Löwdin's method, and our own script averages over energy, so counts and shares are approximate.", "A shell's centre is the mean energy of the middle 80% of its filled states, over all its element's atoms, and its marks are the means around their 10% and 90% points. Its count includes its share of the bonds, so a formally empty shell has one too.", "What a shell has below the lowest energy that is counted, as in the 2s bands of N, O and F, is left out, so its count can be short.", "Energies are from the valence-band top, and states are counted down to −12 eV. A shell may have gaps between its marks, so its centre is a mean and needn't be a level. Weight in a distant band can pull a mark far out, and the centre too.", "The U lowers the filled states of the shell that it acts on and raises the empty ones, so these figures depend on its size.", "The shares of the highest filled and the lowest empty state are means over any states that are degenerate with them. Those within 0.3 eV can differ, since a flatter band nearby can outweigh that state.", "The rest of the states lies in shells that aren't named, such as most elements' outer s, or in no orbital, as between the atoms. Most metals' empty p shells aren't projected on, so their neighbours' counts and shares take in part of that weight.", "The remaining notes are on the crystal's structure and ground state.", "In our tests on oxides, the gap in r²SCAN with a U missed measured ones by 0.5 eV on average, and was about as often too wide as too narrow.", "r²SCAN+U can choose the wrong magnetic order, or give one to a crystal that really has none."], "caution": "The crystal's structure or ground state is in some doubt; see the notes after the results.", "structure": {"cell": {"a": 5.677, "c": 8.851}, "sites": [["Mn", "6c", 0.1678, 0.8322, 0], ["Fe", "2b", "1/3", "2/3", 0.2792], ["O", "2a", 0, 0, 0.1044], ["O", "2b", "1/3", "2/3", 0.8909], ["O", "6c", 0.1659, 0.8341, 0.3898], ["O", "6c", 0.4801, 0.5199, 0.1245]], "relaxed_in": "r²SCAN+U (U = 1.7 eV on Mn and 2.5 eV on Fe)", "starting_structure": "a calculated one from the Alexandria database"}, "values": {"filled_shells": {"Mn 3d": {"electrons_per_atom": 4.8, "centre_eV": -4.07, "lower_mark_eV": -6.2, "upper_mark_eV": -1.5}, "Fe 3d": {"electrons_per_atom": 5.6, "centre_eV": -5.7, "lower_mark_eV": -7.1, "upper_mark_eV": -1.9}, "O 2p": {"electrons_per_atom": 4.9, "centre_eV": -3.1, "lower_mark_eV": -5.8, "upper_mark_eV": -0.8}}, "shares_within_0.3_eV_of_the_valence_band_top_percent": {"O 2p": 81, "Fe 3d": 10, "Mn 3d": 7, "the rest": 2}, "shares_within_0.3_eV_of_the_conduction_band_bottom_percent": {"O 2p": 67, "Fe 3d": 23, "Mn 3d": 7, "the rest": 4}, "shares_of_the_highest_filled_state_percent": {"O 2p": 81, "Fe 3d": 12, "Mn 3d": 6, "the rest": 2}, "shares_of_the_lowest_empty_state_percent": {"O 2p": 65, "Fe 3d": 23, "Mn 3d": 8, "the rest": 4}, "other_spins_edge_below_the_valence_band_top_eV": 0.22, "other_spins_edge_above_the_conduction_band_bottom_eV": 0.9, "top_and_bottom_have_opposite_spins": false}, "ground_state": {"method": "r²SCAN+U", "program": "our DFT code", "energy_above_hull_meV_per_atom": 95, "magnetic_order": "ferrimagnetic", "kind_of_order_is_decided_in_this_method": false}, "notes_on_the_results": {"notes": ["The remaining notes are on the crystal's structure and ground state.", "The magnetic order is undecided, since the lowest states are too close to rank with confidence.", "In its magnetic order, a distortion shifts atoms by up to 0.08 Å, which is averaged out in the structure that is given."]}, "run_times": {"this_property": ["Our DFT code, r²SCAN+U single point with density of states (24 atoms, 144 k-points, 847-point k-mesh for the density of states, spin-polarised): 91 s on 16 vCPUs (AMD EPYC)."]}}